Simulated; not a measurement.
{"formula": "Ti2GeSi3", "space_group": "C222_1", "property": "core-level binding energy in X-ray photoemission", "of": {"line": "Ge 3d5/2"}, "method": {"name": "HSE06 without the valence electrons' spin–orbit coupling, with a core electron lifted to the Fermi level on one atom in a supercell of 36 atoms, and the valence electrons relaxed (ΔSCF)", "program": "dft", "known_error": "In our tests without moments, this calculation in HSE06 put 15 measured lines of elements past Ti too low by 0.4 to 2.8 eV, so only differences between one element's crystals should be set against measurements."}, "notes": ["The energies are the calculation's own, with no measured line to set their scale. In the supercell, the DFT code's search for a lower state of the electrons was off. Satellites, vibrations and surfaces are left out."], "structure": {"cell": {"a": 4.843, "b": 8.335, "c": 8.581}, "sites": [["Ti", "4a", 0.2472, 0, 0], ["Ti", "4b", 0, 0.751, 0.25], ["Ge", "4b", 0, 0.4146, 0.25], ["Si", "4b", 0, 0.0873, 0.25], ["Si", "8c", 0.244, 0.1638, 0.4968]], "relaxed_in": "r²SCAN", "starting_structure": "an ordered model of a disordered alloy, made by putting other elements into a structure from the Materials Project or the Crystallography Open Database and relaxing it with the learned potential PET-OMat"}, "values": {"binding_energy_from_the_fermi_level_eV": 28.66, "counted_from": "the Fermi level"}, "ground_state": {"method": "r²SCAN", "program": "dft", "energy_above_hull_meV_per_atom": 65, "magnetic_order": "none"}, "notes_on_the_results": {"notes": ["The same calculation in plain r²SCAN gives 29.46 eV. Part of that difference is the core's own, and alike in all of the element's crystals."]}, "run_times": {"this_property": ["HSE06 single point (12 atoms, 144 k-points): 2.7 min on 16 vCPUs (AMD EPYC).", "HSE06 ΔSCF core-level binding energy from a ground state and a spin-polarised core-hole run (36 atoms, 48 k-points): 29 min on 32 vCPUs (AMD EPYC).", "r²SCAN single point (12 atoms, 144 k-points): 17 s on 4 vCPUs (AMD EPYC).", "r²SCAN ΔSCF core-level binding energy from a ground state and a spin-polarised core-hole run (36 atoms, 48 k-points): 83 s on 16 vCPUs (AMD EPYC).", "Together these used 17 vCPU-hours."]}}